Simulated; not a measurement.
{"formula": "C16H14ClNO3S", "space_group": "P1", "property": "spin–orbit splittings at the band edges", "method": {"name": "r²SCAN with spin–orbit coupling", "program": "dft", "known_error": "In our tests on 11 semiconductors with no atom heavier than tellurium, r²SCAN's split-off energies were typically 5% under the measured ones (in Carrier and Wei, arXiv:cond-mat/0403409), while its gaps are usually too narrow, and its spin splittings have had only one test against measurement (Sakano et al., arXiv:1205.3005)."}, "notes": ["The bands, and so the gap, were made self-consistent with spin–orbit coupling, with no atom moved.", "Coordinates of k are in the reciprocal axes of the conventional cell.", "The remaining notes are on the crystal's structure and ground state.", "In a crystal of molecules, the gap in r²SCAN+rVV10 was typically 35 to 45% narrower than by G₀W₀ in our tests."], "values": {"r²SCAN_gap_without_the_coupling_eV": 2.61, "r²SCAN_gap_with_the_coupling_eV": 2.61, "valence_top_at": "zone-boundary point k = (0.5, 0, −0.5)", "conduction_bottom_at": "zone-boundary point k = (0, 0.5, 0)", "valence_spin_splitting_meV": 0, "valence_spin_splitting_coefficient_α_eV_Å": "under 0.05", "conduction_spin_splitting_meV": 0, "conduction_spin_splitting_coefficient_α_eV_Å": "under 0.05"}, "structure": {"cell": {"a": 3.968, "b": 7.446, "c": 12.333, "alpha": 97.1, "beta": 92.77, "gamma": 99.51}, "sites": [["C", "1a", 0, 0, 0], ["C", "1a", 0.0004, 0.2861, 0.3963], ["C", "1a", 0.2026, 0.1301, 0.5183], ["C", "1a", 0.1903, 0.2931, 0.5891], ["C", "1a", 0.3136, 0.9825, 0.5606], ["C", "1a", 0.2925, 0.3115, 0.6997], ["C", "1a", 0.4068, 1.0029, 0.6715], ["C", "1a", 0.4012, 0.1646, 0.7417], ["C", "1a", 0.4786, 0.8108, 0.2659], ["C", "1a", 0.6651, 0.5428, 0.1838], ["C", "1a", 0.7179, 0.4328, 0.0876], ["C", "1a", 0.7465, 0.4921, 0.2855], ["C", "1a", 0.844, 0.2688, 0.0943], ["C", "1a", 0.9147, 0.5357, 0.9255], ["C", "1a", 0.8838, 0.3322, 0.2912], ["C", "1a", 0.9272, 0.2186, 0.1958], ["H", "1a", 0.0161, 0.9454, 0.9149], ["H", "1a", 0.0284, 0.4163, 0.8978], ["H", "1a", 0.0339, 0.096, 0.2027], ["H", "1a", 0.1097, 0.6392, 0.9737], ["H", "1a", 0.2542, 0.0235, 0.0429], ["H", "1a", 0.3234, 0.856, 0.5081], ["H", "1a", 0.2865, 0.4377, 0.7528], ["H", "1a", 0.2914, 0.7353, 0.3134], ["H", "1a", 0.3749, 0.9245, 0.238], ["H", "1a", 0.4827, 0.1753, 0.8277], ["H", "1a", 0.7161, 0.8659, 0.3163], ["H", "1a", 0.7041, 0.5764, 0.3599], ["H", "1a", 0.8114, 0.5913, 0.8559], ["H", "1a", 0.8232, 0.9032, 0.0393], ["O", "1a", 0.5382, 0.6967, 0.1695], ["O", "1a", 0.6309, 0.4847, 0.9896], ["O", "1a", 0.8765, 0.1688, 0.997], ["N", "1a", 0.0979, 0.1314, 0.4109], ["S", "1a", 0.0385, 0.4485, 0.5149], ["Cl", "1a", 0.5342, 0.8179, 0.7264]], "relaxed_in": "r²SCAN+rVV10", "starting_structure": "a measured one from the Crystallography Open Database"}, "ground_state": {"method": "r²SCAN+rVV10", "program": "dft", "energy_above_hull_meV_per_atom": 275, "magnetic_order": "none"}, "notes_on_the_results": {"notes": ["Without the coupling, neither edge is a threefold level that lies clear of the other bands, so no split-off energy is given.", "Spins at the valence edge: the band's two branches lie within 1 meV of each other. Near the zone-boundary point k = (0.5, 0, −0.5) they have no splitting that is linear in k, or one with a coefficient under 0.05 eV Å.", "Spins at the conduction edge: the band's two branches lie within 1 meV of each other. Near the zone-boundary point k = (0, 0.5, 0) they have no splitting that is linear in k, or one with a coefficient under 0.05 eV Å.", "The remaining notes are on the crystal's structure and ground state.", "Its volume ends 7% smaller than in the measured structure from which it began. The calculation leaves out thermal and zero-point expansion."]}, "run_times": {"this_property": ["r²SCAN single point, 2 runs (36 atoms): 19 s (112 k-points) and 20 s (30 k-points) on 16 vCPUs.", "r²SCAN single point with band energies, 2 runs (36 atoms, 30 k-points): 11 s (bands at 45 k-points) and 22 s (bands at 140 k-points) on 16 vCPUs (Intel Xeon).", "r²SCAN+SOC single point with band energies (36 atoms, 30 k-points, with a search for the band edges over many further k-points): 99 s on 16 vCPUs (Intel Xeon).", "Together these used 46 vCPU-minutes."]}}